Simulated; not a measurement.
{"series": "Ions by the loss of CO from Ni(CO)ₙ(CNMe), in the gas", "what_changes": "the number of CO ligands, n", "about": "These values are gathered from the members' own records, and the series may have further members that aren't given here. A pair of members is compared in the methods that have both. The methods disagree on it if two put it in opposite orders, each by more than any stated margin, and it's otherwise too close to tell if one is within that margin. Signs are counted likewise. A percentage is null where the mean size is within the margin. Agreement between methods doesn't show that they're right.", "quantities": [{"quantity": "the threshold at 0 K of dissociative ionisation, in eV", "methods_and_checks": ["A threshold is the least energy that an electron has to bring for the parts at rest, with no barrier or resonance calculated, and a negative one means that the step gives out energy. Single points in PySCF, in a triple-zeta basis with diffuse functions (quadruple zeta for CCSD(T)), on ωB97X-D3(BJ) structures, with a shared spin–orbit shift and, unless the value is vertical, zero-point energy. A member may never have been made. Each ion has the lowest form that any start reached. Other isomers weren't searched for, and may lie lower. The check that follows covers only the members that are marked as within it. On 16 measured thresholds of dissociative ionisation (of halomethanes, three hydrides and three carbonyls), ωB97M-V is off by a mean of 0.25 eV (2.1%), which passes the limit of 3% that was set beforehand, as do its trends."], "members": [{"member": "e⁻ + Ni(CO)(CNMe) → Ni(CNMe)⁺ + CO + 2 e⁻", "note": "ωB97M-V is 0.89 eV from CCSD(T) for this value, so the main value is unsure. CCSD(T) is unsure, since its triples move it by 1.31 eV for this value.", "ωB97M-V": 7.65, "PBE0-D3(BJ)": 8.08, "r²SCAN-D4": 9.06, "B2GP-PLYP-D3(BJ)": 9.56, "CCSD(T)": 8.54}, {"member": "e⁻ + Ni(CO)2(CNMe) → Ni(CO)(CNMe)⁺ + CO + 2 e⁻", "note": "ωB97M-V is 0.82 eV from CCSD(T) for this value, so the main value is unsure. CCSD(T) is unsure, since its triples move it by 1.41 eV for this value. Its own record has more doubts.", "ωB97M-V": 7.35, "PBE0-D3(BJ)": 7.78, "r²SCAN-D4": 8.81, "B2GP-PLYP-D3(BJ)": 9.57, "CCSD(T)": 8.17}, {"member": "e⁻ + Ni(CO)3(CNMe) → Ni(CO)2(CNMe)⁺ + CO + 2 e⁻", "note": "ωB97M-V lies 0.42 eV outside the other functionals' range for this value, so the main value is unsure. In smaller compounds of transition metals where it did so, CCSD(T) usually lay towards the others. The double hybrid lies 1.27 eV outside the other functionals' range for this value. Either side may be wrong, as where one determinant describes a species badly.", "ωB97M-V": 7.47, "PBE0-D3(BJ)": 7.89, "r²SCAN-D4": 8.9, "B2GP-PLYP-D3(BJ)": 10.17}], "agreement": {"margin": 0.05, "all methods": {"on_each_member's_sign": {"agree": 3, "disagree": 0}, "on_each_pair's_order": {"agree": 1, "disagree": 1, "too_close_to_tell": 1}}, "PBE0-D3(BJ) against ωB97M-V": {"on_each_member's_sign": {"agree": 3, "disagree": 0}, "on_each_pair's_order": {"agree": 3, "disagree": 0}, "mean_difference": 0.427, "mean_absolute_difference_as_percent_of_the_mean_size": 5.7, "mean_absolute_difference_in_changes_between_members_as_percent_of_their_mean_size": 3.3}, "r²SCAN-D4 against ωB97M-V": {"on_each_member's_sign": {"agree": 3, "disagree": 0}, "on_each_pair's_order": {"agree": 3, "disagree": 0}, "mean_difference": 1.43, "mean_absolute_difference_as_percent_of_the_mean_size": 19.1, "mean_absolute_difference_in_changes_between_members_as_percent_of_their_mean_size": 16.7}, "B2GP-PLYP-D3(BJ) against ωB97M-V": {"on_each_member's_sign": {"agree": 3, "disagree": 0}, "on_each_pair's_order": {"agree": 1, "disagree": 1, "too_close_to_tell": 1}, "mean_difference": 2.28, "mean_absolute_difference_as_percent_of_the_mean_size": 30.4, "mean_absolute_difference_in_changes_between_members_as_percent_of_their_mean_size": 263.3}, "CCSD(T) against ωB97M-V": {"on_each_member's_sign": {"agree": 2, "disagree": 0}, "on_each_pair's_order": {"agree": 1, "disagree": 0}, "mean_difference": 0.855, "mean_absolute_difference_as_percent_of_the_mean_size": 11.4, "mean_absolute_difference_in_changes_between_members_as_percent_of_their_mean_size": 23.3}}}, {"quantity": "the threshold at 0 K of dissociative attachment, with the electron on what remains, in eV", "methods_and_checks": ["A threshold is the least energy that an electron has to bring for the parts at rest, with no barrier or resonance calculated, and a negative one means that the step gives out energy. Single points in PySCF, in a triple-zeta basis with diffuse functions (quadruple zeta for CCSD(T)), on ωB97X-D3(BJ) structures, with a shared spin–orbit shift and, unless the value is vertical, zero-point energy. A member may never have been made. Each ion has the lowest form that any start reached. Other isomers weren't searched for, and may lie lower. Thresholds of attachment aren't checked against measurements."], "members": [{"member": "e⁻ + Ni(CO)(CNMe) → Ni(CNMe)⁻ + CO", "note": "CCSD(T) is unsure, since its triples move it by 0.69 eV for this value. The double hybrid lies 1.73 eV outside the other functionals' range for this value. Either side may be wrong, as where one determinant describes a species badly. Its own record has more doubts.", "ωB97M-V": 1.91, "PBE0-D3(BJ)": 1.91, "r²SCAN-D4": 2.03, "B2GP-PLYP-D3(BJ)": 3.76, "CCSD(T)": 2.23}, {"member": "e⁻ + Ni(CO)2(CNMe) → Ni(CO)(CNMe)⁻ + CO", "note": "The double hybrid lies 0.83 eV outside the other functionals' range for this value. Either side may be wrong, as where one determinant describes a species badly. In the reference determinant of CCSD(T), Ni(CO)(CNMe)⁻ is a mixture of spins (⟨S²⟩ is 1.22, against 0.75 for a pure doublet), which makes CCSD(T) and B2GP-PLYP-D3(BJ) less sure.", "ωB97M-V": 0.95, "PBE0-D3(BJ)": 0.96, "r²SCAN-D4": 1.12, "B2GP-PLYP-D3(BJ)": 1.95, "CCSD(T)": 1.22}, {"member": "e⁻ + Ni(CO)3(CNMe) → Ni(CO)2(CNMe)⁻ + CO", "ωB97M-V": 0.55, "PBE0-D3(BJ)": 0.43, "r²SCAN-D4": 0.41, "B2GP-PLYP-D3(BJ)": 1.14}], "agreement": {"margin": 0.05, "all methods": {"on_each_member's_sign": {"agree": 3, "disagree": 0}, "on_each_pair's_order": {"agree": 3, "disagree": 0}}, "PBE0-D3(BJ) against ωB97M-V": {"on_each_member's_sign": {"agree": 3, "disagree": 0}, "on_each_pair's_order": {"agree": 3, "disagree": 0}, "mean_difference": -0.0367, "mean_absolute_difference_as_percent_of_the_mean_size": 3.8, "mean_absolute_difference_in_changes_between_members_as_percent_of_their_mean_size": 9.6}, "r²SCAN-D4 against ωB97M-V": {"on_each_member's_sign": {"agree": 3, "disagree": 0}, "on_each_pair's_order": {"agree": 3, "disagree": 0}, "mean_difference": 0.05, "mean_absolute_difference_as_percent_of_the_mean_size": 12.6, "mean_absolute_difference_in_changes_between_members_as_percent_of_their_mean_size": 22.8}, "B2GP-PLYP-D3(BJ) against ωB97M-V": {"on_each_member's_sign": {"agree": 3, "disagree": 0}, "on_each_pair's_order": {"agree": 3, "disagree": 0}, "mean_difference": 1.15, "mean_absolute_difference_as_percent_of_the_mean_size": 100.9, "mean_absolute_difference_in_changes_between_members_as_percent_of_their_mean_size": 92.6}, "CCSD(T) against ωB97M-V": {"on_each_member's_sign": {"agree": 2, "disagree": 0}, "on_each_pair's_order": {"agree": 1, "disagree": 0}, "mean_difference": 0.295, "mean_absolute_difference_as_percent_of_the_mean_size": 20.6, "mean_absolute_difference_in_changes_between_members_as_percent_of_their_mean_size": 5.2}}}]}